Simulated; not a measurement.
{"formula": "Ta2PtAl", "space_group": "P4mm", "property": "orbital make-up of the electronic states", "method": {"name": "r²SCAN, with Löwdin's projections of the states", "program": "our DFT code", "known_error": "In our tests on 61 crystals, our DFT code and VASP agreed within 0.05 eV on a centre and 1 point on a share nine times in ten, but another choice of orbitals often changes a share by 10 to 60% of itself, and typically moves a centre by 0.1 eV, or by 0.3 for an early metal's d and 0.7 for a metal's p."}, "notes": ["Our DFT code projects the states on free atoms' orbitals, made orthogonal by Löwdin's method, and our own script averages over energy, so counts and shares are approximate.", "A shell's centre is the mean energy of the middle 80% of its filled states, over all its element's atoms, and its marks are the means around their 10% and 90% points. Its count includes its share of the bonds, so a formally empty shell has one too.", "Energies are from the Fermi level, and states are counted down to −12 eV, or −17 for Ta 5d and Al 3p. A shell may have gaps between its marks, so its centre is a mean and needn't be a level. Weight in a distant band can pull a mark far out, and the centre too.", "Densities of states are of both spins, and are converged to about 5%, except beside narrow peaks and in dips. Those at the Fermi level are averaged over about 0.1 eV, so beside a steep edge they take in its tail.", "The rest of the states lies in shells that aren't named, such as most elements' outer s, or in no orbital, as between the atoms. Most metals' empty p shells aren't projected on, so their neighbours' counts and shares take in part of that weight.", "These states are calculated without spin–orbit coupling, which would split Pt 5d and Ta 5d."], "structure": {"cell": {"a": 2.843, "c": 8.043}, "sites": [["Ta", "1a", 0, 0, 0], ["Ta", "1b", 0.5, 0.5, 0.2885], ["Pt", "1a", 0, 0, 0.5427], ["Al", "1b", 0.5, 0.5, 0.7522]], "relaxed_in": "r²SCAN", "starting_structure": "a calculated one from the Alexandria database"}, "values": {"filled_shells": {"Ta 5d": {"electrons_per_atom": 4.0, "centre_eV": -2.11, "lower_mark_eV": -4.9, "upper_mark_eV": -0.4}, "Pt 5d": {"electrons_per_atom": 9.0, "centre_eV": -4.46, "lower_mark_eV": -6.5, "upper_mark_eV": -2.2}, "Al 3p": {"electrons_per_atom": 2.3, "centre_eV": -4.35, "lower_mark_eV": -8.3, "upper_mark_eV": -1.0}}, "states_at_the_fermi_level_per_eV_per_atom": 0.42, "mean_states_per_eV_per_atom_in_ranges_from_the_fermi_level": {"−1.5 to 0 eV": 0.72, "−0.3 to 0 eV": 0.6, "0 to 0.3 eV": 0.35, "0 to 1.5 eV": 0.44}, "shares_at_the_fermi_level_percent": {"Ta 5d": 75, "Al 3p": 9, "Pt 5d": 7, "the rest": 9}, "states_at_the_fermi_level_per_eV_per_atom_of_its_element": {"Ta 5d": 0.63, "Pt 5d": 0.12, "Al 3p": 0.16}}, "ground_state": {"method": "r²SCAN", "program": "our DFT code", "energy_above_hull_meV_per_atom": 112, "magnetic_order": "none"}, "notes_on_the_results": {"notes": ["Within 1.5 eV of the Fermi level the density of states, per eV and atom and averaged over about 0.1 eV, is highest (1.21) at the lower end of that range. Within 1.5 eV of the Fermi level it is lowest (0.31) at +1.45 eV."]}, "run_times": {"this_property": ["Our DFT code, r²SCAN single point with density of states (4 atoms, 720 k-points, 4,232-point k-mesh for the density of states): 63 s on 4 vCPUs (Intel Xeon)."]}}